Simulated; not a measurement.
{"formula": "C16H14CaN2O4", "space_group": "C2/c", "property": "orbital make-up of the electronic states", "method": {"name": "r²SCAN+rVV10, with Löwdin's projections of the states", "program": "our DFT code", "known_error": "In our tests on 61 crystals, our DFT code and VASP agreed within 0.05 eV on a centre and 1 point on a share nine times in ten, but another choice of orbitals often changes a share by 10 to 60% of itself, and typically moves a centre by 0.1 eV, or by 0.3 for an early metal's d and 0.7 for a metal's p."}, "notes": ["Our DFT code projects the states on free atoms' orbitals, made orthogonal by Löwdin's method, and our own script averages over energy, so counts and shares are approximate.", "A shell's centre is the mean energy of the middle 80% of its filled states, over all its element's atoms, and its marks are the means around their 10% and 90% points. Its count includes its share of the bonds, so a formally empty shell has one too.", "What a shell has below the lowest energy that is counted, as in the 2s bands of N, O and F, is left out, so its count can be short.", "Energies are from the valence-band top, and states are counted down to −12 eV. A shell may have gaps between its marks, so its centre is a mean and needn't be a level. Weight in a distant band can pull a mark far out, and the centre too.", "The shares of the highest filled and the lowest empty state are means over any states that are degenerate with them. Those within 0.3 eV can differ, since a flatter band nearby can outweigh that state.", "The rest of the states lies in shells that aren't named, such as most elements' outer s, or in no orbital, as between the atoms. Most metals' empty p shells aren't projected on, so their neighbours' counts and shares take in part of that weight.", "The empty d shell of Ca is projected on for the shares, and not for the counts.", "The d shell of Ca is wide enough to take in part of the neighbours' states, so its weight in the filled states can be too high.", "The remaining notes are on the crystal's structure and ground state.", "The gap in r²SCAN+rVV10 is typically 20 to 30% too narrow, by our tests."], "structure": {"cell": {"a": 10.418, "b": 20.745, "c": 6.738, "beta": 104.48}, "sites": [["Ca", "4e", 0, 0.0517, 0.25], ["C", "8f", 0.0328, 0.2101, 0.3576], ["C", "8f", 0.0353, 0.3286, 0.3497], ["C", "8f", 0.07, 0.2695, 0.4586], ["C", "8f", 0.121, 0.1529, 0.6515], ["C", "8f", 0.1412, 0.2677, 0.6658], ["C", "8f", 0.1488, 0.4587, 0.9953], ["C", "8f", 0.1674, 0.209, 0.7621], ["C", "8f", 0.2286, 0.0509, 0.0821], ["O", "8f", 0.1236, 0.0208, 0.9905], ["O", "8f", 0.2316, 0.0869, 0.2319], ["N", "8f", 0.0569, 0.1529, 0.4557], ["H", "8f", 0.0667, 0.3731, 0.432], ["H", "8f", 0.0647, 0.4326, 0.9016], ["H", "8f", 0.1269, 0.4899, 0.4968], ["H", "8f", 0.1353, 0.106, 0.7254], ["H", "8f", 0.1744, 0.313, 0.7427], ["H", "8f", 0.1671, 0.4423, 0.1541], ["H", "8f", 0.2212, 0.2046, 0.9212]], "relaxed_in": "r²SCAN+rVV10", "starting_structure": "a measured one from the Crystallography Open Database"}, "values": {"filled_shells": {"C 2p": {"electrons_per_atom": 2.7, "centre_eV": -4.93, "lower_mark_eV": -9.3, "upper_mark_eV": -1.3}, "O 2p": {"electrons_per_atom": 4.8, "centre_eV": -2.68, "lower_mark_eV": -6.4, "upper_mark_eV": -0.5}, "N 2p": {"electrons_per_atom": 3.6, "centre_eV": -3.76, "lower_mark_eV": -9.4, "upper_mark_eV": -1.0}, "H 1s": {"electrons_per_atom": 0.7, "centre_eV": -5.35, "lower_mark_eV": -9.1, "upper_mark_eV": -3.1}}, "shares_within_0.3_eV_of_the_valence_band_top_percent": {"C 2p": 83, "N 2p": 9, "O 2p": 7, "the rest": 1}, "shares_within_0.3_eV_of_the_conduction_band_bottom_percent": {"C 2p": 76, "N 2p": 20, "the rest": 4}, "shares_of_the_highest_filled_state_percent": {"C 2p": 81, "N 2p": 12, "O 2p": 7, "the rest": 1}, "shares_of_the_lowest_empty_state_percent": {"C 2p": 88, "N 2p": 9, "the rest": 3}}, "ground_state": {"method": "r²SCAN+rVV10", "program": "our DFT code", "energy_above_hull_meV_per_atom": 146, "magnetic_order": "none"}, "run_times": {"this_property": ["Our DFT code, r²SCAN+rVV10 single point with density of states, 2 runs (74 atoms, 36 k-points, 324-point k-mesh for the density of states): 2.0 to 2.5 min each on 16 vCPUs (AMD EPYC).", "Of these, the runs added for the analysis of the shells (methods run: r²SCAN+rVV10) used 39 vCPU-minutes.", "Of these, the runs added for the analysis of the band edges (methods run: r²SCAN+rVV10) used 32 vCPU-minutes.", "A calculation may also rest on runs that weren't added for it."]}}